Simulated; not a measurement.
{"formula": "BiCdSe2Cl", "space_group": "C2/m", "property": "band gap", "method": {"name": "HSE06, without phonons or spin–orbit coupling, but for the values that name the coupling", "program": "dft", "known_error": "In our tests on 56 compounds of Tl, Pb or Bi, HSE06 without spin–orbit coupling missed the measured gap by 0.5 eV on average, and was usually too wide."}, "notes": ["The change that spin–orbit coupling makes to the gap is from HSE06 made self-consistent with it.", "In our tests on 16 gaps under 4 eV, HSE06 with the coupling was 0.2 eV narrower than measured on average, and it can be 1 eV narrower in an ionic crystal.", "Coordinates of k are in the reciprocal axes of the conventional cell."], "caution": "The crystal's structure or ground state is in some doubt; see the notes after the results.", "values": {"band_gap_eV": 1.99, "gap_type": "direct", "valence_top_at": "zone-boundary point k = (1, 0, 0)", "conduction_bottom_at": "zone-boundary point k = (1, 0, 0)", "least_direct_gap_eV": 1.99, "band_gap_with_spin_orbit_eV": 1.62, "least_direct_gap_with_spin_orbit_eV": 1.62}, "structure": {"cell": {"a": 13.214, "b": 4.077, "c": 9.764, "beta": 92.37}, "sites": [["Bi", "4i", 0.2712, 0, 0.2953], ["Cd", "2a", 0, 0, 0], ["Cd", "2c", 0, 0, 0.5], ["Se", "4i", 0.087, 0, 0.7553], ["Se", "4i", 0.3587, 0, 0.555], ["Cl", "4i", 0.3723, 0, 0.9221]], "relaxed_in": "r²SCAN+rVV10", "starting_structure": "a calculated one from the Alexandria database"}, "ground_state": {"method": "r²SCAN+rVV10", "program": "dft", "energy_above_hull_meV_per_atom": 15, "band_gap_eV": 1.62, "band_gap_with_spin_orbit_eV": 1.27, "magnetic_order": "none"}, "notes_on_the_results": {"notes": ["The valence bands are as high at a point near k = (0.36, 0.16, −0.05), to within 0.01 eV.", "The remaining notes are on the crystal's structure and ground state.", "The crystal lies 15 meV per atom above another structure of this formula, one from our own calculations in space group Pnma."]}, "run_times": {"this_property": ["HSE06 single point with band energies, 2 runs (10 atoms): 15 s (16 k-points, bands at 1 k-point) and 20 s (48 k-points, bands at 5 k-points) on 16 vCPUs.", "HSE06+SOC single point with band energies (10 atoms, 16 k-points, bands at 1 k-point): 48 s on 16 vCPUs (Intel Xeon).", "Together these used 22 vCPU-minutes."]}}